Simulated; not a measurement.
{"formula": "BaSrAs", "space_group": "P2_1/m", "property": "electric field gradients and quadrupole couplings", "method": {"name": "r²SCAN+rVV10", "program": "dft", "known_error": "In our tests on 74 crystals, none a known magnet or with a U, 83 quadrupole couplings lay typically 10% from the measured ones, but small ones can be far off, and in four salts with nearly degenerate d orbitals Fe's Mössbauer splittings were mostly 1.6 to 3 times too large."}, "notes": ["The gradients are for atoms at rest. Vzz is the tensor's principal value of largest size. A coupling is the size of eQVzz/h, for the isotope's tabulated quadrupole moment Q (Stone, IAEA, INDC(NDS)-0833, 2021).", "The gradients are those of the magnetic state, whose order, uneven filling of the orbitals or slight distortion can give a site a gradient or an asymmetry that the structure's symmetry forbids. Where it makes a site's atoms differ, the largest is given. An NQR line leaves out the hyperfine field of that order, which would split it."], "caution": "Some of these results are doubtful; see the notes after them.", "structure": {"cell": {"a": 7.79, "b": 4.634, "c": 8.043, "beta": 92.78}, "sites": [["Ba", "2e", 0.2225, 0.25, 0.097], ["Sr", "2e", 0.7951, 0.25, 0.4107], ["As", "2e", 0.0056, 0.25, 0.7461]], "relaxed_in": "r²SCAN+rVV10", "starting_structure": "a calculated one from the Alexandria database"}, "values": {"sites": {"Ba": {"Vzz_1e21_V_per_m2": null}, "Sr": {"Vzz_1e21_V_per_m2": null}, "As": {"Vzz_1e21_V_per_m2": 3.31, "asymmetry": 0.03, "Vzz_axis": "along a", "isotope": "75As", "quadrupole_coupling_size_MHz": 24.9, "highest_NQR_line_MHz": 12.5}}}, "ground_state": {"method": "r²SCAN+rVV10", "program": "dft", "energy_above_hull_meV_per_atom": 92, "magnetic_order": "ferromagnetic", "kind_of_order_is_decided_in_this_method": false}, "notes_on_the_results": {"notes": ["In 10²¹ V/m², Vzz comes out as +1.5 (asymmetry 0.50) at Ba and +1.4 (asymmetry 0.44) at Sr. That isn't given as a value, since it changes much with the k-points.", "At As, a coarser mesh of k-points changes the gradient by 11%.", "By Löwdin's projections, As's p orbital along the axis of Vzz holds 1.37 electrons, and the two across it 1.37 each on average. These counts move charge from anions to cations, so they compare only between sites with like neighbours, and to about 0.03 electron. In our tests an imbalance of under 0.2 electron followed the gradient poorly.", "The remaining notes are on the crystal's structure and ground state.", "The magnetic order is undecided, since no order with opposed spins was tried. DFT often gives a metal weak moments that the real one lacks, so this one's may not be real."]}, "run_times": {"this_property": ["r²SCAN+rVV10 single point with electric field gradients, 2 runs (6 atoms, spin-polarised): 96 s (640 k-points) and 4.0 min (1,430 k-points) on 16 vCPUs (Intel Xeon).", "r²SCAN+rVV10 single point (6 atoms, 320 k-points, spin-polarised): 95 s on 16 vCPUs (Intel Xeon).", "Together these used 1.9 vCPU-hours."]}}